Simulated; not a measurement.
{"formula": "BiSnSbO6", "space_group": "P-31c", "property": "point defect", "of": {"defect": "Sb vacancy"}, "method": {"name": "DD-RSH-CAM supercell at one k-point, with the atoms held where r²SCAN left them after a search in PBEsol, and corrected for its size", "program": "VASP 6.6.1, with our DFT code for the band gap and the permittivities, and pydefect 0.10.1 for the correction"}, "notes": ["Charges from +3 to −5 were calculated, in a supercell of 72 atoms whose images lie 9.9 Å apart. There, at one mean-value k-point, away from Γ, VASP relaxed 73 defect structures with PBEsol, and then, with r²SCAN, the best at each charge that the defect held. A relaxation stops, often at its first step in the second functional, once it is predicted to gain under 4 meV more in the first or 8 meV in the second, and that gain is counted. One that runs out of steps may have up to 50 meV left. The size correction (after Kumagai and Oba) uses a static permittivity of 23 to 24 by axis.", "Each charge's spin was chosen at a k-point that splits degenerate levels, and in PBEsol unless another came close there, so a higher one may be the true one. Only the nearest neighbours are listed, so longer bonds may be left out.", "In our tests on nine oxides of Zn, Cd or main-group metals, DD-RSH-CAM's gap was always wider than the measured one, by 0.7 eV on average. So this gap may be too wide, and levels may lie nearer one edge or both than is given.", "The remaining notes are on the crystal's structure and ground state.", "With spin–orbit coupling a gap in r²SCAN is usually too narrow, so it needn't be nearer the real one than the gap without."], "caution": "Some of these results are doubtful; see the notes after them.", "structure": {"cell": {"a": 5.359, "c": 9.925}, "sites": [["Bi", "2b", 0, 0, 0], ["Sn", "2c", "1/3", "2/3", 0.25], ["Sb", "2d", "2/3", "1/3", 0.25], ["O", "12i", 0.0104, 0.3699, 0.6395]], "relaxed_in": "r²SCAN", "starting_structure": "a calculated one from the Alexandria database"}, "values": {"host_band_gap_eV": 4.21, "stable_charges": null, "transition_levels": [{"charges": "+3/0", "above_valence_band_eV": null, "below_conduction_band_eV": null}, {"charges": "0/-2", "above_valence_band_eV": null, "below_conduction_band_eV": null}, {"charges": "-2/-3", "above_valence_band_eV": 1.99, "below_conduction_band_eV": 2.22}, {"charges": "-3/-5", "above_valence_band_eV": 2.0, "below_conduction_band_eV": 2.21}]}, "ground_state": {"method": "r²SCAN", "program": "our DFT code", "energy_above_hull_meV_per_atom": 29, "magnetic_order": "none"}, "notes_on_the_results": {"notes": ["VASP then ran DD-RSH-CAM on nine of the defect's structures and on the perfect cell, with the atoms held. Those are the states that were stable in r²SCAN or might become so, and the hybrid hasn't tested any other charge. The valence-band top is the perfect cell's highest level, moved by r²SCAN's step from its k-point to the true top, and the gap of 4.2 eV is DD-RSH-CAM's by our DFT code. These values leave out spin–orbit coupling, which narrows the ground state's gap by 0.38 eV. DD-RSH-CAM's share of exact exchange falls from 100% at short range to 21% at long range, which is the inverse of the crystal's electronic permittivity, and is half way between at 0.4 Å.", "At a charge of −1 it was run only without spin, between two states that have spin. So a lower state there may have been missed, and the level that skips it isn't settled.", "As the Fermi level rises through the gap, the defect's charge seems to go from +3 to 0, then −2, then −3, then −5. (+3/0) isn't settled: at a charge of +1, a further electron may well be held like the one before it, but this method can't show by how much. The charge of 0 may not be stable at all, since the state at a charge of +1 may lie lower. (0/−2) isn't settled, and came out 1.55 eV above the valence-band top and 2.66 eV below the conduction-band bottom. It takes more than one electron at once (negative U), and there the charge −1 lies 0.15 eV higher. (−2/−3) lies 1.99 eV above the valence-band top and 2.22 eV below the conduction-band bottom. (−3/−5) lies 2.00 eV above the valence-band top and 2.21 eV below the conduction-band bottom. It takes more than one electron at once (negative U), and there the charge −4 lies 0.14 eV higher.", "Counting from the valence-band top, the study from r²SCAN's energies, in HSE06's gap of 3.4 eV, has (+2/0) unsettled at 0.38 eV; (0/−2) at 0.95 eV; (−2/−3) at 1.17 eV; (−3/−5) at 1.46 eV. That puts (0/−2) 2.49 eV, (−2/−3) 2.28 eV and (−3/−5) 1.98 eV below HSE06's conduction-band bottom.", "At a charge of −5, its 6 nearest O (at first 1.99 Å away) move about 0.25 Å outwards. At a charge of −3, its 6 nearest O (at first 1.99 Å away) move by up to 0.3 Å outwards and 0.2 Å inwards, and two O have formed a bond of 1.46 Å. At a charge of −2, with one unpaired electron and 94% of the atoms' spin on two O, its 6 nearest O (at first 1.99 Å away) move by up to 0.3 Å outwards and 0.3 Å inwards, and two O have formed a bond of 1.36 Å. At a charge of 0, with one unpaired electron and 79% of the atoms' spin on two O, one O atom nearby moves 2.0 Å, into the empty site, and then has 2 O at 1.39 Å. At a charge of +3, with two unpaired electrons and 77% of the atoms' spin on three O, one O atom nearby moves 2.0 Å, and then has 1 O at 1.45 Å, while 2 other O atoms move 1.9 Å, and 6 atoms have between them formed 3 O–O bonds of 1.43 Å.", "At a charge of +2, DD-RSH-CAM leaves a force of 4.5 eV/Å, net of any in the perfect cell, on an atom of a localised state that misses being stable by 0.01 eV, so that state might gain up to some tenths of an eV by relaxing.", "At a charge of −3 or above, the vacancy's holes can bond the anions around it in many ways. So further starting structures brought those anions together, or moved one towards the empty site. The most promising new structures, if any, were also relaxed in r²SCAN, and count where it finds them clearly lower. A still lower one isn't ruled out. At a charge of −5 the correction for the cell's size is 3.5 eV. It takes the charge as a point, and hasn't been tested here at so high a charge, so what rests on that state is less sure than usual.", "These further numbers aren't settled. By DD-RSH-CAM's own states, at +3, +2, 0, −1, −2, −3, −4 and −5, (+3/0) lies 0.57 eV above the valence-band top.", "The study in r²SCAN has these doubts, which the hybrid hasn't tested. With the Fermi level at the conduction-band bottom, Sn on Sb's site and a distant vacancy of Sn together cost 1.6 eV less, so there this vacancy may turn into such a pair.", "The remaining notes are on the crystal's structure and ground state.", "Without spin–orbit coupling, a wide gap in r²SCAN of an oxide of Bi is typically within about 10% of the measured edge of absorption."], "on_the_method": {"known_error": "This sort of defect wasn't checked systematically, but donors' levels deeper than 0.1 eV were 0.4 eV from measured ones on average, and anion vacancies' 0.2 eV."}}, "run_times": {"this_property": ["Our DFT code, r²SCAN DFPT permittivity and Born charges with their ground state (18 atoms, 48 k-points, further k-points of its own for the field's response): 30 s on 16 vCPUs (AMD EPYC).", "Our DFT code, RPA@r²SCAN dielectric matrix at one q-point with its ground state (18 atoms, 4 k-points, 1,030 empty bands, 150 eV screening cutoff): 18 s on 16 vCPUs (AMD EPYC).", "Our DFT code, DD-RSH-CAM single point (18 atoms, 48 k-points): 35 s on 16 vCPUs (AMD EPYC).", "Our DFT code, r²SCAN single point (18 atoms, 48 k-points): 13 s on 4 vCPUs (AMD EPYC).", "Our DFT code, HSE06 single point (18 atoms, 48 k-points): 42 s on 16 vCPUs (AMD EPYC).", "Our DFT code, r²SCAN single point with band energies (18 atoms, 75 k-points, bands at 4 k-points): 10 s on 4 vCPUs (AMD EPYC).", "Our DFT code, r²SCAN DFPT Γ-point phonons, permittivity and Born charges with their ground state (18 atoms, 48 k-points, further k-points of its own for the field's response): 47 s on 16 vCPUs (AMD EPYC).", "pydefect, finite-size charge corrections, 96 runs: 2 to 4 s each on 4 vCPUs, summing to 3.6 min.", "Its runs, timed or not, include those on the perfect crystal, and the semilocal search for the defect's structures."]}}